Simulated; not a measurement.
{"formula": "SbOF", "space_group": "Pnma", "property": "relaxed structure and formation energy", "method": {"name": "r²SCAN+rVV10", "program": "our DFT code", "known_error": "On layered crystals in our tests, it missed measured formation enthalpies by 0.08 eV per atom and volumes by 1.9% on average; but in 131 F-rich crystals, r²SCAN+rVV10, mostly without a U, made every volume smaller than the measured one, by 6% on average. Its competing phases and elements may have used any of our builds. Put on one zero, their energies agreed within 0.13 meV per atom in nine of ten, but about one magnetic run in fifty ended in another state."}, "notes": ["The values with spin–orbit coupling rest on a further run, with no atom moved. All the others leave it out. In our tests on six compounds, our DFT code and VASP differed by 0.01 eV per atom on average in the coupling's effect on the formation energy.", "The hull is built from a list of measured and predicted phases of these elements, in the same method. Most of those were relaxed by a learned potential and then loosely by DFT, which in a few left the potential's cell as it was.", "A crystal with this formula and space group has been made, but this one began from another, predicted structure, and needn't have the same arrangement of atoms.", "The formation energy is relative to rhombohedral Sb, O₂ molecules and F₂ molecules.", "The gap in r²SCAN+rVV10 is typically 20 to 30% too narrow, by our tests."], "caution": "Some of these results are doubtful; see the notes after them.", "values": {"formation_energy_eV_per_atom": -1.887, "energy_above_hull_meV_per_atom": 57, "cohesive_energy_eV_per_atom": 4.06, "band_gap_eV": 3.33, "gap_is_direct": true, "least_direct_gap_eV": 3.33, "density_g_per_cm3": 6.03, "volume_Å3_per_atom": 14.39, "magnetic_order": "none", "formation_energy_with_spin_orbit_eV_per_atom": -1.873, "band_gap_with_spin_orbit_eV": 3.27, "least_direct_gap_with_spin_orbit_eV": 3.27, "dimensions_of_bonding": 2, "is_polar": false, "nearest_neighbours_Å": {"Sb–O": 2.0, "Sb–F": 2.27}, "neighbours": {"Sb": "4 O (1 at 2.00, 2 at 2.20 and 1 at 2.80 Å) and 2 F at 2.27 Å", "O": "4 Sb (1 at 2.00, 2 at 2.20 and 1 at 2.80 Å)", "F": "2 Sb at 2.27 Å (102° apart)"}, "shortest_distances_of_other_pairs_Å": {"Sb–Sb": 3.52}, "lowest_mixture_of_other_formulas": [{"formula": "Sb3O2F5", "space_group": "P2/c", "share_of_atoms": 0.667, "formation_energy_eV_per_atom": -2.178, "structure_is_from": "the Materials Project"}, {"formula": "Sb2O3", "space_group": "Pccn", "share_of_atoms": 0.333, "formation_energy_eV_per_atom": -1.449, "structure_is_from": "the Materials Project"}], "energy_above_that_mixture_meV_per_atom": 48}, "measured": ["Measured: volume 16.62 Å³/atom (diffraction)."], "structure": {"cell": {"a": 12.062, "b": 3.518, "c": 4.068}, "sites": [["Sb", "4c", 0.1474, 0.25, 0.2885], ["O", "4c", 0.251, 0.25, 0.905], ["F", "4c", 0.4125, 0.25, 0.4847]], "relaxed_in": "r²SCAN+rVV10", "before_relaxation": {"source": "a calculated one from the Alexandria database", "space_group": "Pnma", "cell": {"a": 13.177, "b": 3.553, "c": 4.249}, "sites": [["Sb", "4c", 0.1564, 0.25, 0.1386], ["O", "4c", 0.2479, 0.25, 0.7556], ["F", "4c", 0.4096, 0.25, 0.3656]]}}, "notes_on_the_results": {"notes": ["DFT reaches this structure both by itself and after a learned potential has taken the relaxation's first steps. No distortion of lower symmetry was looked for, except any that an order of spins or orbitals brings, so the crystal may be unstable against one.", "The crystal's relaxation moved far from the starting structure.", "Through its 4 O and 2 F, Sb shares edges with 6 Sb, and corners with 2 Sb (Sb–O–Sb 115°).", "The strongest bonds, judged by their lengths, form layers, and the shortest contact between those is F–F at 2.75 Å.", "The crystal lies 57 meV per atom above another structure of this formula, a measured one (COD 1528321) in space group Pnma too, whose strongest bonds, judged by their lengths, form chains. That structure has a formation energy of −1.944 eV per atom and 16.1 Å³ per atom, and is listed with 12 atoms in its primitive cell. On its own mesh of k-points, that structure's gap is 3.6 eV in r²SCAN+rVV10.", "The Sb₂O₃ in the mixture lies 4 meV per atom below its usual form, which is in space group Fd-3m (COD 9007609).", "No moments survive from a start with parallel spins.", "The band gap is direct, at Γ."]}, "run_times": {"relaxation_and_ground_state": ["The learned potential PET-MAD, first guess at the structure, which DFT may not use (12 atoms): 21 s on 4 vCPUs (Intel Xeon).", "Our DFT code, r²SCAN+rVV10 single point, 3 runs (12 atoms): from 8 s (40 k-points) to 16 s (50 k-points, spin-polarised) on 4 vCPUs (AMD EPYC), summing to 37 s.", "Our DFT code, r²SCAN+rVV10 relaxation, 3 runs (12 atoms): from 11 s (40 k-points, 5 steps) to 32 s (48 k-points, 11 steps) on 4 vCPUs (AMD EPYC), summing to 67 s.", "Our DFT code, r²SCAN+rVV10 relaxation (12 atoms, 224 k-points, 2 steps): 8 s on 16 vCPUs (AMD EPYC).", "Our DFT code, r²SCAN+rVV10 single point with band energies (12 atoms, 48 k-points, bands at 96 k-points): 8 s on 16 vCPUs (AMD EPYC).", "Our DFT code, r²SCAN+rVV10 single point with band energies (12 atoms, 48 k-points, bands at 4 k-points): 9 s on 4 vCPUs (AMD EPYC).", "Our DFT code, r²SCAN+rVV10+SOC single point with band energies (12 atoms, 40 k-points, bands at 12 k-points): 6 s on 16 vCPUs (AMD EPYC).", "Together these used 15 vCPU-minutes."]}}